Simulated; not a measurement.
{"formula": "RhP2", "space_group": "P2_1/c", "property": "point defect", "of": {"defect": "C on P's site", "site": ["P", "4e", 0.1656, 0.1226, 0.813]}, "method": {"name": "HSE06 supercell at one k-point, with the atoms held where r²SCAN left them after a search in PBEsol, and corrected for its size", "program": "VASP 6.6.1, with our DFT code for the band gap and the permittivities, our DFT code for the step to the valence-band top, and pydefect 0.10.1 for the correction", "known_error": "Only two deep acceptors' levels were checked, which were 0.06 and 0.13 eV deeper than measured. Any check of this hybrid's levels against measurement, here or in the notes, used r²SCAN's step from the supercell's highest filled level to the valence-band top. None was repeated with the hybrid's own step, which is used here. That step is calculated in our DFT code, and is taken to be the same in VASP."}, "notes": ["Only the nearest neighbours are listed, so longer bonds may be left out."], "caution": "Some of these results are doubtful; see the notes after them.", "values": {"host_band_gap_eV": 0.82, "stable_charges": [0, -1], "transition_levels": [{"charges": "0/-1", "above_valence_band_eV": null, "below_conduction_band_eV": null}]}, "structure": {"cell": {"a": 5.766, "b": 5.81, "c": 5.858, "beta": 112.47}, "sites": [["Rh", "4e", 0.2278, 0.0016, 0.2105], ["P", "4e", 0.1656, 0.1226, 0.813], ["P", "4e", 0.3398, 0.6198, 0.1335]], "relaxed_in": "r²SCAN", "starting_structure": "a calculated one from the Materials Project"}, "ground_state": {"method": "r²SCAN", "program": "our DFT code", "energy_above_hull_meV_per_atom": 0, "magnetic_order": "none"}, "notes_on_the_results": {"notes": ["Charges from +1 to −1 were calculated, in a supercell of 72 atoms whose images lie 10.9 Å apart. There, at one mean-value k-point, away from Γ, VASP relaxed eight defect structures with PBEsol, and then, with r²SCAN, the best at each charge that the defect held. A relaxation stops, often at its first step in the second functional, once it is predicted to gain under 4 meV more in the first or 8 meV in the second, and that gain is counted. One that runs out of steps may have up to 50 meV left. The size correction (after Kumagai and Oba) uses a static permittivity of 24 to 27 by axis. Of two sites it is on the one that is lowest at a charge of −1, by 0.42 eV in PBEsol. Its other charges were started only there, and on another site its levels may differ.", "VASP then ran HSE06 on two of the defect's structures and on the perfect cell, with the atoms held. Those are the states that were stable in r²SCAN or might become so, and the hybrid hasn't tested any other charge. The valence-band top is the perfect cell's highest level, moved by HSE06's own step from its k-point to the true top, and the gap of 0.8 eV is HSE06's by our DFT code. The step from the perfect cell's highest filled level to the valence-band top is 0.25 eV, by two HSE06 runs in our DFT code on r²SCAN's structures: the perfect supercell at its one k-point, and the crystal's own cell on a k-mesh. Having only one k-point shifts that level, usually downwards through the exact exchange, and counting the step from it cancels that error.", "A carrier is widely spread in the hybrid. In so small a cell its exchange with itself and the size correction then make its level too deep, so that isn't settled. In our tests such acceptors came out 0.15 to 0.35 eV deeper than measured.", "As the Fermi level rises through the gap, the defect's charge goes from 0 to −1. (0/−1) isn't settled, and came out 0.04 eV above the valence-band top and 0.78 eV below the conduction-band bottom. No positive state was found to be stable in the gap.", "Counting from the valence-band top, the study from r²SCAN's energies, in the same gap, has (0/−1) shallow, under 0.01 eV from the valence-band top by a hydrogen-like model.", "At a charge of −1, it has 1 P at 1.89 Å and 3 Rh at 2.20 to 2.26 Å, where P had 1 P at 2.22 Å and 3 Rh at 2.33 Å. At a charge of 0, with one unpaired electron, it has 1 P at 1.87 Å and 3 Rh at 2.19 to 2.28 Å, where P had 1 P at 2.22 Å and 3 Rh at 2.33 Å.", "At a charge of 0 a carrier has a wide orbital, which in so small a cell gains up to 0.12 eV too much by exchange with itself, so it may be bound that much less.", "The remaining notes are on the crystal's structure and ground state.", "In r²SCAN, a gap as narrow as this crystal's is often half the real one, or less."]}, "run_times": {"this_property": ["Our DFT code, r²SCAN single point (12 atoms, 48 k-points): 8 s on 4 vCPUs (AMD EPYC).", "Our DFT code, HSE06 single point with band energies (12 atoms, 90 k-points, bands at 7 k-points): 2.0 min on 16 vCPUs (AMD EPYC).", "Our DFT code, r²SCAN single point with band energies (12 atoms, 5×5×5 k-mesh, bands at 4 k-points): 10 s on 4 vCPUs (AMD EPYC).", "Our DFT code, r²SCAN DFPT Γ-point phonons, permittivity and Born charges with their ground state (12 atoms, 128 k-points, 520-point k-mesh for the density and further k-points of its own for the field's response): 2.2 min on 16 vCPUs (AMD EPYC).", "pydefect, finite-size charge corrections, 8 runs: 2 to 3 s each on 4 vCPUs (AMD EPYC), summing to 22 s.", "Our DFT code, HSE06 single point of the perfect supercell for the step to the valence-band top (72 atoms, 1 k-point): 66 s on 16 vCPUs (Intel Xeon).", "Our DFT code, HSE06 single point with band edges for the step to the valence-band top (12 atoms, 125 k-points): 69 s on 16 vCPUs (Intel Xeon).", "Its runs, timed or not, include those on the perfect crystal, and the semilocal search for the defect's structures."]}}